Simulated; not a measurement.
{"formula": "Ba3Cu2P4", "space_group": "C2/m", "property": "plasma frequency and Fermi velocity", "method": {"name": "r²SCAN", "program": "The DFT code and BoltzTraP2 26.3.1", "known_error": "In our tests on 28 metals, its plasma frequencies missed the measured ones by 13% in the median and were mostly too high, most of all in the magnets Fe and FeSn, at 1.7 and 2.6 times the measured."}, "notes": ["BoltzTraP2 interpolated the bands from 5468 irreducible k-points. The sums over the Fermi surface are at 300 K, without spin–orbit coupling. The plasma frequency is Drude's, unscreened. All electrons are taken to have one mean free path λ, which isn't calculated. Correlations that make electrons heavier are left out."], "values": {"plasma_frequency_eV": 2.7, "rms_fermi_velocity_1e5_m_per_s": 4.18, "resistivity_times_mean_free_path_1e-16_ohm_m2": 32.4, "lowest_plasma_frequency_eV": 1.09, "highest_plasma_frequency_eV": 3.61, "resistivity_times_mean_free_path_along_best_axis_1e-16_ohm_m2": 21.2, "resistivity_times_mean_free_path_along_worst_axis_1e-16_ohm_m2": 134}, "structure": {"cell": {"a": 11.794, "b": 4.197, "c": 8.391, "beta": 90.69}, "sites": [["Ba", "2a", 0, 0, 0], ["Ba", "4i", 0.338, 0, 0.3294], ["Cu", "4i", 0.388, 0, 0.7203], ["P", "4i", 0.0603, 0, 0.3869], ["P", "4i", 0.279, 0, 0.947]], "relaxed_in": "r²SCAN", "starting_structure": "a calculated one from the Alexandria database"}, "ground_state": {"method": "r²SCAN", "program": "dft", "energy_above_hull_meV_per_atom": 81, "magnetic_order": "none"}, "notes_on_the_results": {"notes": ["The plasma frequency is 3.61 eV along b, 2.78 at 18° from [10−1] and 1.09 along [101], with a root mean square of 2.70. On their own k-mesh, these sums have 0.37 states per eV and atom at the Fermi level.", "The resistivity times λ is 21.2 × 10⁻¹⁶ Ω m² along b, 26.3 at 19° from [10−1] and 134 along [101], with a harmonic mean of 32.4."]}, "run_times": {"this_property": ["r²SCAN single point with band energies, 12 runs (9 atoms, 240 k-points): from 9 s (bands at 112 k-points) to 42 s (bands at 1,823 k-points) on 16 vCPUs, summing to 4.5 min.", "BoltzTraP2, band interpolation and Boltzmann transport, 4 runs (9 atoms, 3 bands): from 3 s (112 irreducible k-points) to 17 s (2,074 irreducible k-points) on 4 vCPUs (Intel Xeon), summing to 27 s.", "BoltzTraP2, band interpolation and Boltzmann transport (9 atoms, 3 bands, 5,468 irreducible k-points): 1.9 min on 32 vCPUs (AMD EPYC).", "Together these used 2.2 vCPU-hours."]}}